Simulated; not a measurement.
{"reaction": "[Ca(NEt2)2]2 → 2 Ca(NEt2)2", "what": "Splitting the dimer of bis(diethylamido)calcium, in the gas", "ligands": {"NEt2": "diethylamido"}, "about": "Each species is calculated as one uncharged molecule in vacuum, in its lowest form found, whatever its form in a real solid, liquid or vapour. Molecules are chosen to fill series, and some have never been made.", "series": ["Splitting the dimer of M(NEt2)2, in the gas", "Splitting the dimer of CaZ2, in the gas"], "method": {"program": "The DFT code, in Gaussian basis sets, with all electrons and scalar relativity (X2C).", "structures": "Shapes, conformers and spins were searched with the learned potential OrbMol-v2. The lowest few of each spin were then relaxed in PBE0-D3(BJ), which also gave the harmonic vibrations. That used x2c-TZVPPall on C and H, and the energies' basis on other atoms.", "energies": "Single points on those structures, each with a search for lower electronic states, in x2c-TZVPPall (quadruple zeta from K on) with added diffuse functions, and with no counterpoise correction. Open shells are unrestricted, and so is a singlet where that lowers it. Each species has the spin that is lowest in ωB97M-V, which is the main method. ωB97M(2) is a double hybrid.", "thermal_terms": "An ideal gas at 1 bar, of rigid rotors with PBE0-D3(BJ)'s unscaled harmonic vibrations. The entropy of modes under about 100 cm⁻¹ is damped by Grimme's formula. Only one conformer counts, so entropies and free energies of floppy molecules are rough. All the methods share these terms, and the spin–orbit shift.", "charges_and_bond_orders": "Intrinsic charges and spin populations come from the DFT code's own form of intrinsic atomic orbitals, and bond orders are Wiberg–Mayer indices in similar orbitals.", "spin_orbit_coupling": "Only degenerate radicals' first-order lowering is counted, from their PBE0 orbitals, or for a free atom from the DFT code's built-in PBE atom."}, "check_against_measurements": "This reaction counts as unchecked, as the check had too few cases like it. On 20 measured enthalpies of splitting dimers (halides of Li, Na, K, Al, Ga, In, Sn and Fe, and Al2Me6), ωB97M-V is off by a mean of 5 kJ/mol (3.1%), and passes the marks that were set beforehand.", "check_of_the_search": "Of 139 random reactions that were searched again, with 2.5 times the effort and other random starts, 0 of 263 species and 2 of 32 saddles came out over 4 kJ/mol lower. The largest fall in a barrier was 41 kJ/mol (13%). The reaction enthalpies moved by a mean of 0.1 kJ/mol (0.04%). That leaves out 1 whose repeat hadn't ended.", "products_less_reactants": {"enthalpy_at_298_K_kJ_per_mol": {"ωB97M-V": 233.9, "PBE0-D3(BJ)": 227.9, "r²SCAN-D4": 223.8, "ωB97M(2)": 235.1}, "agreement": "The 4 values agree on its sign. They span 11 kJ/mol, or 5% of ωB97M-V's.", "its_parts_kJ_per_mol": {"ωB97M-V electronic energy": 245.0, "spin–orbit shift": 0.0, "PBE0-D3(BJ) zero-point energy": -12.4, "heating to 298 K": 1.3}, "PBE0-D3(BJ)_entropy_at_298_K_J_per_mol_K": 234, "ωB97M-V_Gibbs_energy_at_1_bar_kJ_per_mol": {"298 K": 164, "500 K": 118, "700 K": 73}, "D3(BJ)_dispersion's_part_of_PBE0's_value_kJ_per_mol": 67.0}, "ceilings_on_the_rate": {"method": "A rough ceiling, as no path was searched: the equilibrium constant, times the rate at which the two products would rejoin if every collision of hard spheres 5 Å across did so, and at most kT/h. A barrier to rejoining, a change of spin or the need to line up makes the real rate lower, perhaps by powers of ten. It's the forward rate alone, in the high-pressure limit, so a small molecule at a reactor's pressure can be far slower, and a surface far faster. The rates aren't checked against measurements, and an error of 10 kJ/mol changes one 8-fold at 300 °C. The methods share their entropies, whose error can be tenfold too, and isn't in the spread.", "200 °C": {"log10_of_the_rate_per_s": {"ωB97M-V": -4.4, "PBE0-D3(BJ)": -3.7, "r²SCAN-D4": -3.2, "ωB97M(2)": -4.5}, "spread_across_methods_in_powers_of_ten": 1.3, "in_ωB97M-V": {"set_by": "the products' parting", "ΔH_kJ_per_mol": 231, "log10_of_the_prefactor_of_exp(−ΔH/RT)_per_s": 21.2}}, "300 °C": {"log10_of_the_rate_per_s": {"ωB97M-V": 0.1, "PBE0-D3(BJ)": 0.6, "r²SCAN-D4": 1.0, "ωB97M(2)": -0.1}, "spread_across_methods_in_powers_of_ten": 1.0, "in_ωB97M-V": {"set_by": "the products' parting", "ΔH_kJ_per_mol": 230, "log10_of_the_prefactor_of_exp(−ΔH/RT)_per_s": 21.0}}, "400 °C": {"log10_of_the_rate_per_s": {"ωB97M-V": 3.1, "PBE0-D3(BJ)": 3.6, "r²SCAN-D4": 3.9, "ωB97M(2)": 3.0}, "spread_across_methods_in_powers_of_ten": 0.9, "in_ωB97M-V": {"set_by": "the products' parting", "ΔH_kJ_per_mol": 228, "log10_of_the_prefactor_of_exp(−ΔH/RT)_per_s": 20.8}}}, "species": [{"species": "[Ca(NEt2)2]2", "name": "bis(diethylamido)calcium dimer", "formula": "C16H40Ca2N4", "spin": "singlet", "starts_relaxed": {"by the learned potential": 124, "by DFT, until clearly higher": 4}, "in_PBE0-D3(BJ)": {"bonds_to_the_centre": [{"ligand": "NEt2", "count": 1, "distances_Å": {"Ca–N": 2.225}, "bond_order": 0.32, "relaxed_force_constant_N_per_m": 140, "ligand's_intrinsic_charge_e": -0.88}, {"ligand": "NEt2", "count": 2, "binds": "bridging", "distances_Å": {"Ca–N": [2.287, 2.479]}, "sum_of_those_bonds'_orders": 0.43, "ligand's_intrinsic_charge_e": -0.87}, {"ligand": "NEt2", "count": 1, "binds": "bridging", "distances_Å": {"Ca–N": [2.279, 2.538]}, "sum_of_those_bonds'_orders": 0.41, "ligand's_intrinsic_charge_e": -0.87}], "angles_degrees": {"N–Ca–N": [79, 81, 82, 120, 135, 139]}, "distance_between_the_centres_Å": 2.986, "bond_order_between_the_centres": 0.0, "centre's_charge_e": {"intrinsic": 1.75, "Bader": 1.55}, "dipole_moment_D": 7.6, "highest_filled_level_eV": -4.19, "orbital_gap_eV": 3.01, "zero_point_energy_kJ_per_mol": 1445.4, "entropy_at_298_K_J_per_mol_K": 828, "strongest_harmonic_infrared_bands_[cm⁻¹,km/mol]": [[1201, 195], [1212, 194], [2879, 426], [2930, 176], [3116, 253]], "atoms_Å": "Ca 0.000 0.000 0.000; C 2.926 -1.044 1.469; C 2.074 -0.417 2.556; N 0.773 -0.052 2.086; C 0.015 0.541 3.144; C -1.359 0.982 2.672; H 2.476 -1.973 1.110; H 3.037 -0.363 0.618; H 3.929 -1.279 1.829; H 2.620 0.462 2.960; H 2.022 -1.125 3.408; H -0.121 -0.150 4.000; H 0.531 1.423 3.576; H -1.939 1.444 3.472; H -1.286 1.726 1.868; H -1.938 0.128 2.304; C 2.269 2.604 0.159; C 1.277 2.542 -0.999; N 1.223 1.288 -1.729; C 2.493 1.005 -2.366; C 2.336 0.174 -3.633; H 2.029 1.863 0.928; H 2.248 3.592 0.625; H 3.290 2.423 -0.184; H 1.501 3.383 -1.682; H 0.275 2.760 -0.601; H 3.205 0.479 -1.709; H 3.000 1.944 -2.646; H 3.303 -0.066 -4.078; H 1.775 0.729 -4.401; H 1.838 -0.781 -3.433; Ca -0.482 0.345 -2.926; C 0.794 -3.518 -0.482; C 0.997 -2.453 -1.555; N -0.165 -1.638 -1.845; C -1.306 -2.411 -2.288; C -1.088 -3.245 -3.548; H 0.073 -4.275 -0.797; H 0.427 -3.078 0.451; H 1.734 -4.030 -0.262; H 1.809 -1.787 -1.230; H 1.400 -2.953 -2.453; H -2.136 -1.713 -2.481; H -1.706 -3.078 -1.506; H -0.719 -2.627 -4.375; H -0.353 -4.035 -3.388; H -2.018 -3.719 -3.870; C -1.804 2.987 -2.644; C -2.363 2.314 -1.399; N -1.974 0.920 -1.302; C -2.962 0.156 -0.568; C -4.248 -0.150 -1.330; H -0.708 2.951 -2.670; H -2.078 4.042 -2.690; H -2.208 2.515 -3.550; H -3.456 2.424 -1.435; H -2.047 2.903 -0.519; H -3.240 0.656 0.375; H -2.527 -0.813 -0.270; H -4.038 -0.737 -2.227; H -4.951 -0.713 -0.711; H -4.748 0.769 -1.644"}}, {"species": "Ca(NEt2)2", "name": "bis(diethylamido)calcium", "formula": "C8H20CaN2", "spin": "singlet", "starts_relaxed": {"by the learned potential": 68, "by DFT, until clearly higher": 3}, "in_PBE0-D3(BJ)": {"bonds_to_the_centre": [{"ligand": "NEt2", "count": 2, "distances_Å": {"Ca–N": 2.188}, "bond_order": 0.36, "relaxed_force_constant_N_per_m": 160, "ligand's_intrinsic_charge_e": -0.91}], "angles_degrees": {"N–Ca–N": [150]}, "centre's_charge_e": {"intrinsic": 1.81, "Bader": 1.56}, "dipole_moment_D": 3.28, "highest_filled_level_eV": -4.79, "orbital_gap_eV": 3.83, "zero_point_energy_kJ_per_mol": 716.5, "entropy_at_298_K_J_per_mol_K": 531, "strongest_harmonic_infrared_bands_[cm⁻¹,km/mol]": [[1191, 186], [1223, 195], [2887, 400], [2898, 679], [3026, 162]], "atoms_Å": "Ca 0.000 0.000 0.000; C -0.971 2.097 1.767; C 0.463 2.567 1.567; N 1.200 1.686 0.710; C 2.544 2.147 0.533; C 3.336 1.225 -0.371; H -1.535 2.765 2.418; H -1.525 2.068 0.816; H -1.012 1.106 2.243; H 0.927 2.662 2.568; H 0.425 3.601 1.171; H 2.570 3.168 0.105; H 3.073 2.233 1.502; H 2.881 1.168 -1.364; H 3.375 0.213 0.044; H 4.364 1.569 -0.499; C -2.071 -2.024 0.294; C -1.370 -2.546 -0.952; N -0.270 -1.713 -1.336; C 0.381 -2.225 -2.504; C 1.552 -1.357 -2.917; H -2.909 -2.656 0.589; H -1.393 -1.999 1.161; H -2.494 -1.021 0.133; H -2.129 -2.632 -1.754; H -1.053 -3.587 -0.747; H -0.321 -2.303 -3.357; H 0.747 -3.258 -2.344; H 1.221 -0.335 -3.131; H 2.042 -1.739 -3.814; H 2.302 -1.311 -2.123"}}], "notes_on_the_results": {"remarks": ["The dimer is bridged by 3 NEt2."]}, "run_times": ["search over shapes, conformers and spins, with the learned potential OrbMol-v2, 2 runs (31 to 62 atoms): 351 to 3,239 s each on 4 vCPUs (AMD EPYC).", "PBE0-D3(BJ) relaxations and vibrations, in the DFT code (62 atoms): 1,616 s on 32 vCPUs (AMD EPYC).", "single points in four functionals, with PBE0's charges and bond orders, in the DFT code (62 atoms): 581 s on 32 vCPUs (AMD EPYC).", "PBE0-D3(BJ) relaxations and vibrations, in the DFT code (31 atoms): 309 s on 16 vCPUs (AMD EPYC).", "single points in four functionals, with PBE0's charges and bond orders, in the DFT code (31 atoms): 158 s on 16 vCPUs (AMD EPYC)."]}